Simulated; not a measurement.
{"formula": "CrSbPoO6", "space_group": "P-31c", "property": "refractive index and optical absorption", "method": {"name": "r²SCAN+U by independent particles, moved to HSE06's gap, without excitons, local fields, phonons or spin–orbit coupling", "program": "dft", "known_error": "We have no test on magnets, and in our tests on 54 other crystals with direct gaps over 1.2 eV, it missed the refractive index measured below the gap by 3% on average."}, "notes": ["In a magnet one shift for all transitions is crude, and those within an ion's own shell, which colour many such crystals, are missing. If p, d or f levels of Sb and Po form a band edge, spin–orbit coupling mixes them, which can brighten a weak or forbidden transition, though not one that parity forbids, and can shrink the spread between polarisations.", "Spin–orbit coupling, which is left out, narrows the band gap by an estimated 0.51 eV, and may move the onsets by as much. A solar cell's efficiency could be far from this one.", "The onsets share the error of HSE06's gap. In our tests on 44 magnetic insulators of 3d metals, HSE06 missed the measured gap, mostly an edge of absorption, by 0.7 eV on average, and was usually too wide.", "The remaining notes are on the crystal's structure and ground state.", "Nearly all the compounds of Po from which the hull is built are copies of like elements' compounds, so a missing competing phase is likelier than usual.", "Without spin–orbit coupling, the gap in r²SCAN+U of a compound of Pb, Bi or Po can be far wider than the real one, as it is in PbTe and Bi₂Te₃.", "With spin–orbit coupling a gap in r²SCAN+U is usually too narrow, so it needn't be nearer the real one than the gap without.", "r²SCAN+U can choose the wrong magnetic order, or give one to a crystal that really has none."], "caution": "Some of these results are doubtful; see the notes after them.", "values": {"refractive_index_at_long_wavelengths": 2.25, "electronic_permittivity": 5.06, "refractive_index_at_589_nm": 2.33, "refractive_index_at_589_nm_by_polarisation": {"across c": 2.34, "along c": 2.3}, "birefringence_at_long_wavelengths": 0.04, "birefringence_at_589_nm": 0.04, "abbe_number": 21, "onset_of_direct_absorption_at_1_per_μm_eV": 3.63, "onset_above_band_gap_eV": 0.16, "onset_of_direct_absorption_at_10_per_μm_eV": 4.4, "direct_absorption_at_589_nm_per_μm": 0, "efficiency_of_an_ideal_solar_cell_0.5_μm_thick_by_direct_absorption_percent": 0.9}, "structure": {"cell": {"a": 5.188, "c": 9.496}, "sites": [["Cr", "2c", "1/3", "2/3", 0.25], ["Sb", "2d", "2/3", "1/3", 0.25], ["Po", "2b", 0, 0, 0], ["O", "12i", -0.0002, 0.3577, 0.1366]], "relaxed_in": "r²SCAN+U (U = 1 eV on Cr)", "starting_structure": "a guess, made by putting other elements into another crystal's structure, with its cell estimated from like compounds, by learned potentials and a fit to DFT's volumes"}, "ground_state": {"method": "r²SCAN+U", "program": "dft", "energy_above_hull_meV_per_atom": 17, "magnetic_order": "antiferromagnetic"}, "notes_on_the_results": {"notes": ["Every transition is moved up by 1.00 eV, which makes the least direct gap 3.47 eV, as in HSE06. That is also its band gap.", "The transition across r²SCAN+U's least direct gap is weak: its Kane energy 2|p|²/m is 0.06 eV, as a mean over polarisations (0.09 across c and 0.00 along c). The first transition at that point whose mean Kane energy is 1 eV or more lies 2.12 eV higher.", "Some polarisation reaches 1 per μm at 3.58 eV, and at 3.79 eV all of them do, a spread of 0.21 eV. By axis, it is first reached at 3.59 eV across c and 3.78 eV along c.", "Up to 10 eV, the mean ε₂, smoothed by 0.1 eV, has a peak of 7.6 at 6.3 eV.", "The order of its spins splits polarisations that the given structure makes alike, so the spread of the onsets is unsure, and the birefringence may owe something to that order.", "The remaining notes are on the crystal's structure and ground state.", "The ground state's band edges weren't searched for again with spin–orbit coupling, so its gap with that may be too wide."]}, "run_times": {"this_property": ["HSE06 single point with band energies (36 atoms, 16 k-points, bands at 7 k-points, spin-polarised): 4.7 min on 16 vCPUs (Intel Xeon).", "r²SCAN+U single point with independent-particle optics, 2 runs (36 atoms, 128 k-points, spin-polarised): 1.8 min (1 k-point for the optics, 70 empty bands) and 2.5 h (119 empty bands, k·p interpolation between the k-points) on 16 vCPUs (Intel Xeon).", "Together these used 42 vCPU-hours."]}}